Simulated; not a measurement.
{"formula": "ZrRh4Zn2Al", "space_group": "P4/mmm", "property": "orbital make-up of the electronic states", "method": {"name": "r²SCAN, with Löwdin's projections of the states", "program": "our DFT code", "known_error": "In our tests on 61 crystals, our DFT code and VASP agreed within 0.05 eV on a centre and 1 point on a share nine times in ten, but another choice of orbitals often changes a share by 10 to 60% of itself, and typically moves a centre by 0.1 eV, or by 0.3 for an early metal's d and 0.7 for a metal's p."}, "notes": ["Our DFT code projects the states on free atoms' orbitals, made orthogonal by Löwdin's method, and our own script averages over energy, so counts and shares are approximate.", "A shell's centre is the mean energy of the middle 80% of its filled states, over all its element's atoms, and its marks are the means around their 10% and 90% points. Its count includes its share of the bonds, so a formally empty shell has one too.", "In our tests against measurement (in arXiv:1505.05245 and arXiv:2007.11150), r²SCAN put the d states of Zn and Cd 1.6 to 3.2 eV too high.", "Energies are from the Fermi level, and states are counted down to −12 eV, or −17 for Zr 4d, Zn 3d and Al 3p. A shell may have gaps between its marks, so its centre is a mean and needn't be a level. Weight in a distant band can pull a mark far out, and the centre too.", "Densities of states are of both spins, and are converged to about 5%, except beside narrow peaks and in dips. Those at the Fermi level are averaged over about 0.1 eV, so beside a steep edge they take in its tail.", "The rest of the states lies in shells that aren't named, such as most elements' outer s, or in no orbital, as between the atoms. Most metals' empty p shells aren't projected on, so their neighbours' counts and shares take in part of that weight."], "structure": {"cell": {"a": 4.293, "c": 6.189}, "sites": [["Zr", "1a", 0, 0, 0], ["Rh", "4i", 0, 0.5, 0.2642], ["Zn", "1b", 0, 0, 0.5], ["Zn", "1c", 0.5, 0.5, 0], ["Al", "1d", 0.5, 0.5, 0.5]], "relaxed_in": "r²SCAN", "starting_structure": "a calculated one from the Open Quantum Materials Database"}, "values": {"filled_shells": {"Zr 4d": {"electrons_per_atom": 3.0, "centre_eV": -3.08, "lower_mark_eV": -5.7, "upper_mark_eV": -1.0}, "Rh 4d": {"electrons_per_atom": 8.5, "centre_eV": -2.58, "lower_mark_eV": -4.7, "upper_mark_eV": -1.1}, "Zn 3d": {"electrons_per_atom": 10.0, "centre_eV": -7.06, "lower_mark_eV": -7.2, "upper_mark_eV": -6.3}, "Al 3p": {"electrons_per_atom": 2.4, "centre_eV": -3.75, "lower_mark_eV": -6.8, "upper_mark_eV": -0.9}}, "states_at_the_fermi_level_per_eV_per_atom": 0.24, "mean_states_per_eV_per_atom_in_ranges_from_the_fermi_level": {"−1.5 to 0 eV": 0.75, "−0.3 to 0 eV": 0.29, "0 to 0.3 eV": 0.17, "0 to 1.5 eV": 0.32}, "shares_at_the_fermi_level_percent": {"Rh 4d": 60, "Zr 4d": 12, "Al 3p": 8, "Zn 3d": 1, "the rest": 20}, "states_at_the_fermi_level_per_eV_per_atom_of_its_element": {"Zr 4d": 0.23, "Rh 4d": 0.29, "Zn 3d": 0.006, "Al 3p": 0.16}}, "ground_state": {"method": "r²SCAN", "program": "our DFT code", "energy_above_hull_meV_per_atom": 0, "magnetic_order": "none"}, "notes_on_the_results": {"notes": ["Within 1.5 eV of the Fermi level the density of states, per eV and atom and averaged over about 0.1 eV, is highest (1.55) at the lower end of that range. Within 1.5 eV of the Fermi level it is lowest (0.15) at +0.25 eV."]}, "run_times": {"this_property": ["Our DFT code, r²SCAN single point with density of states (8 atoms, 384 k-points, 2,475-point k-mesh for the density of states): 31 s on 4 vCPUs (AMD EPYC)."]}}